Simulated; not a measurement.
{"formula": "Ca3Cu2O4I2", "space_group": "I4/mmm", "property": "magnetic ground state among collinear orders", "method": {"name": "r²SCAN+rVV10", "program": "dft", "known_error": "On insulators without a U in our tests, it told rightly whether a magnet has a net moment or is an antiferromagnet in 124 of 135, missed measured ordered moments by 0.4 μB on average, and gave an order to 9 of 22 that really have none. Its competing phases and elements may have used any of our builds. Put on one zero, their energies agreed within 0.13 meV per atom in nine of ten, but about one magnetic run in fifty ended in another state."}, "notes": ["The moments are spins alone, and a site's is that within a sphere whose radius is about 0.4 of its atom's shortest bond.", "The values with spin–orbit coupling rest on a further run, with no atom moved and the spins started along c. All the others leave it out.", "Without a U, the gap in r²SCAN+rVV10 of a compound with moments on an open d shell can be several times too narrow."], "caution": "Some of these results are doubtful; see the notes after them.", "structure": {"cell": {"a": 3.875, "c": 25.627}, "sites": [["Ca", "2a", 0, 0, 0], ["Ca", "4e", 0, 0, 0.1202], ["Cu", "4e", 0, 0, 0.4394], ["O", "8g", 0, 0.5, 0.0615], ["I", "4e", 0, 0, 0.3135]], "relaxed_in": "r²SCAN+rVV10", "starting_structure": "a calculated one, made by putting other elements into a structure from the Materials Project or the Crystallography Open Database and relaxing it with the learned potential PET-OMat"}, "values": {"magnetic_order": "antiferromagnetic", "kind_of_order_is_decided_in_this_method": true, "net_moment_μB_per_formula_unit": 0.0, "site_moments_μB": {"Cu": [0.49, -0.49]}, "with_spin_orbit": {"sizes_of_spin_moments_μB": {"Cu": 0.49}}, "without_it_on_the_same_k_points": {"sizes_of_spin_moments_μB": {"Cu": 0.49}}, "list_of_orders": [{"order": "the ground state's order (spins opposed in all of the Cu–Cu pairs at 3.09 Å and all at 3.87 Å)", "energy_meV_per_magnetic_atom": -68}, {"order": "spins opposed in none of the Cu–Cu pairs at 3.09 Å and all at 3.87 Å", "energy_meV_per_magnetic_atom": -64}, {"order": "no moments", "energy_meV_per_magnetic_atom": 0}]}, "ground_state": {"method": "r²SCAN+rVV10", "program": "dft", "energy_above_hull_meV_per_atom": 0}, "notes_on_the_results": {"notes": ["By their coarse meshes of k-points, the list's energies can be several meV off.", "Spins are opposed in all of the Cu–Cu pairs at 3.11 Å and in all at 3.87 Å. The pairs that O bridges at over 140° are Cu–O–Cu at 3.87 Å (179°), all opposed.", "This is the lowest state found from 11 collinear starts. The list's distances and energies, per Cu, are from rougher runs with fewer k-points, on the structure relaxed from parallel spins. With the two compared states relaxed and with the full k-points, this state lies 64 meV per Cu below the state without moments. In the list, the state at 0 is a metal."]}}